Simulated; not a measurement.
{"title": "Be in place of In, by its depth in InP(001)-2×4 with mixed dimers", "sort": "surface segregation", "process": "epitaxy on InP from the vapour, or its doping, pretreatment or contamination", "equation": "Be (deep) + In (shallow) → Be (shallow) + In (deep)", "surface": "InP(001)-2×4 with mixed dimers: one In–P dimer on a whole layer of paired In atoms. It is clean.", "series": [{"series": "surface segregation, as the dopant changes (its sublattice: cation sites; crystal: InP; face: (001)-2×4 with mixed dimers; cover: none)", "what_changes": "the dopant", "here": "Be"}, {"series": "surface segregation, as the face changes (dopant: Be; its sublattice: cation sites; crystal: InP; cover: none)", "what_changes": "the face", "here": "(001)-2×4 with mixed dimers"}], "method": {"slab": "The slab has 11 atomic layers, and was built at the bulk's r²SCAN+rVV10 lattice constants. Its lowest two layers are held, as is the underside's ending of H on three dangling bonds in four. The top's reconstruction and cover were chosen, and weren't tested against others. The dopant was relaxed from the lattice's sites. No other form, such as an interstitial, was searched for. For this record DFT relaxed all but the 56 held atoms of the slab's 188 (BeIn₈₁P₈₂H₂₄), in a periodic cell of 16.65 by 16.65 Å at 90° (2.77 nm²) that is 27.5 Å high.", "dft": "Plane-wave PAW DFT in our DFT code, with a cutoff of 510 eV (around which the plane waves fade out), the single k-point (0.25, 0.25), Gaussian smearing of 0.02 eV and a dipole correction. Structures were converged on r²SCAN+rVV10's own forces, to 0.03 eV/Å unless a doubt says otherwise, by our optimiser, in which a learned potential only chooses the next point. Each energy is then a single point with a search for lower electronic states, magnetic ones included. The values in HSE06-D3(BJ), rev-vdW-DF2 and RPBE are such single points on r²SCAN+rVV10's structures, and not those methods' own minima or saddles. RPBE has no dispersion term, so can put a state that dispersion binds, as it does a large adsorbed molecule, far too high.", "search": "Each slab was relaxed by DFT from the built lattice, with no search for rebuilt forms, so a lower form may exist.", "warnings": "The optimiser's points go through the program's interface for dynamics, which can warn of a trajectory's energy whenever the search jumps to an unrelated structure. A real change of electronic state at a given structure shows against its single point, and is then listed as a doubt."}, "known_errors": ["This sort of step missed our check against measurements. Against 6 measured segregation enthalpies on Si(001) and Ge(001), r²SCAN+rVV10 was off by 0.29 eV on average (53% of their mean size), and too low in 4. On the same structures the error was 0.30 eV (53%) in HSE06-D3(BJ), 0.26 eV (47%) in rev-vdW-DF2, 0.28 eV (51%) in RPBE. Of 9 differences over 0.3 eV between those cases, r²SCAN+rVV10 had the right sign in 8, and was off by 0.39 eV (72%) on average. The references are all one laboratory's, from growth that may not have reached equilibrium, and no compound was checked.", "On our structures, mostly of non-metals, VASP's single points repeated 133 of r²SCAN+rVV10's barriers to 0.008 eV on average (1% of their mean size), and 159 reaction energies to 0.012 eV (1%). A finer k-mesh moved such values by under 0.01 eV on average (under 1%), and by 0.17 eV at most.", "Segregation energies can depend more on the k-mesh than that average, where the dopant gives a carrier. A dopant can also give its carrier to the surface's own states, and its energy then needn't have levelled off by the deep reference's layer.", "Energies are electronic ones, extrapolated to no smearing, with no zero-point, thermal or entropy terms and no spin–orbit coupling. They hold for this slab and coverage, and the slab's size wasn't varied for this case."], "doubts": ["Some of these results are doubtful; see the notes after them."], "values": [{"quantity": "segregation energy to the top atomic layer", "definition": "The neutral slab's energy with the Be atom there, less that with it in the sixth atomic layer, so it's negative where the shallower site is favoured. There is one Be atom to 277 Å² of the face, so neither state is the dilute bulk's. Where a layer has several such sites, the lowest counts.", "eV": {"r²SCAN+rVV10": 0.69, "HSE06-D3(BJ)": 0.73, "rev-vdW-DF2": 0.81, "RPBE": 0.67}, "agreement": "The slab's 3 methods with dispersion agree on the sign, and span 0.12 eV, or 17% of r²SCAN+rVV10's value. RPBE, without dispersion, has the same sign as r²SCAN+rVV10."}, {"quantity": "segregation energy to the second atomic layer (a fourfold site next to one cation)", "definition": "As for the value before, at this site.", "eV": {"r²SCAN+rVV10": 0.25, "HSE06-D3(BJ)": 0.28, "rev-vdW-DF2": 0.22, "RPBE": 0.19}, "agreement": "The slab's 3 methods with dispersion agree on the sign, and span 0.06 eV, or 24% of r²SCAN+rVV10's value. RPBE, without dispersion, has the same sign as r²SCAN+rVV10."}, {"quantity": "segregation energy to the second atomic layer (a fourfold site next to two cations)", "definition": "As for the value before, at this site.", "eV": {"r²SCAN+rVV10": 0.14, "HSE06-D3(BJ)": 0.15, "rev-vdW-DF2": 0.24, "RPBE": 0.08}, "agreement": "The slab's 3 methods with dispersion agree on the sign, and span 0.10 eV, or 71% of r²SCAN+rVV10's value. RPBE, without dispersion, has the same sign as r²SCAN+rVV10."}, {"quantity": "segregation energy to the second atomic layer (a threefold site next to one cation)", "definition": "As for the value before, at this site.", "eV": {"r²SCAN+rVV10": -0.02, "HSE06-D3(BJ)": 0.02, "rev-vdW-DF2": 0.09, "RPBE": -0.05}, "agreement": "The slab's 3 methods with dispersion lie on both sides of zero, and span 0.11 eV."}, {"quantity": "segregation energy to the fourth atomic layer", "definition": "As for the value before, at this site.", "eV": {"r²SCAN+rVV10": -0.15, "HSE06-D3(BJ)": -0.19, "rev-vdW-DF2": -0.13, "RPBE": -0.15}, "agreement": "The slab's 3 methods with dispersion agree on the sign, and span 0.06 eV, or 40% of r²SCAN+rVV10's value. RPBE, without dispersion, has the same sign as r²SCAN+rVV10."}], "states": {"about": "All of these are r²SCAN+rVV10's, unless a key names another method. An atom's number is its place in the cell, and a bonded neighbour is any atom within about 1.3 times the sum of the covalent radii, which at a saddle can be a mere contact. Atoms' moments are Hirshfeld's. A slab's gap and edges are those of the whole thin slab at its k-points, surface states and underside included, so they aren't the material's own. Those points omit Γ, so they can overstate even the slab's gap, and serve only to compare states. The dipole is the whole cell's, and is positive where its positive end is on top.", "each": [{"state": "Be in the top atomic layer", "formula": "BeIn₈₁P₈₂H₂₄", "forms_relaxed_by_dft": 1, "bonded_neighbours_Å": {"Be2": "P3 2.07, In11 2.60, In10 2.60"}, "bader_charges_e": {"Be2": 1.28}, "moments_muB": {"cell": 1.0, "In11": 0.18, "In10": 0.18, "Be2": 0.11}, "gap_eV": {"r²SCAN+rVV10": 0.41, "HSE06-D3(BJ)": 0.63}, "band_edges_from_the_vacuum_eV": {"r²SCAN+rVV10": {"highest_filled": -4.72, "lowest_empty": -4.31}, "HSE06-D3(BJ)": {"highest_filled": -4.78, "lowest_empty": -4.15}}, "dipole_e_Å": 0.18, "positions_Å": "Be2 8.39 7.77 21.10; P3 8.39 9.77 21.64; In10 6.43 6.33 20.18; In11 10.35 6.33 20.18"}, {"state": "Be in the second atomic layer (a fourfold site next to one cation)", "formula": "BeIn₈₁P₈₂H₂₄", "forms_relaxed_by_dft": 1, "bonded_neighbours_Å": {"Be14": "P34 2.15, P3 2.16, P30 2.16"}, "bader_charges_e": {"Be14": 1.6}, "moments_muB": {"cell": 1.0, "P3": 0.42}, "gap_eV": {"r²SCAN+rVV10": 0.22, "HSE06-D3(BJ)": 0.46}, "band_edges_from_the_vacuum_eV": {"r²SCAN+rVV10": {"highest_filled": -4.64, "lowest_empty": -4.42}, "HSE06-D3(BJ)": {"highest_filled": -4.69, "lowest_empty": -4.23}}, "dipole_e_Å": 0.31, "positions_Å": "P3 8.23 9.93 21.12; Be14 6.68 10.37 19.67; P30 6.31 8.48 18.69; P34 6.32 12.31 18.81"}, {"state": "Be in the second atomic layer (a fourfold site next to two cations)", "formula": "BeIn₈₁P₈₂H₂₄", "forms_relaxed_by_dft": 1, "bonded_neighbours_Å": {"Be10": "P26 2.13, P30 2.14, In9 2.58, In2 2.75"}, "bader_charges_e": {"Be10": 1.45}, "moments_muB": {"cell": 1.0, "In2": 0.24, "In11": 0.18, "Be10": 0.14}, "gap_eV": {"r²SCAN+rVV10": 0.62, "HSE06-D3(BJ)": 0.82}, "band_edges_from_the_vacuum_eV": {"r²SCAN+rVV10": {"highest_filled": -4.5, "lowest_empty": -3.88}, "HSE06-D3(BJ)": {"highest_filled": -4.52, "lowest_empty": -3.71}}, "dipole_e_Å": 0.23, "positions_Å": "In2 8.17 7.43 21.03; In9 3.54 6.26 19.91; Be10 6.11 6.28 19.62; P26 6.36 4.35 18.73; P30 6.31 8.14 18.60"}, {"state": "Be in the second atomic layer (a threefold site next to one cation)", "formula": "BeIn₈₁P₈₂H₂₄", "forms_relaxed_by_dft": 1, "bonded_neighbours_Å": {"Be9": "P29 2.10, P25 2.11, In10 2.67"}, "bader_charges_e": {"Be9": 1.51}, "moments_muB": {"cell": 1.0, "In2": 0.19, "In10": 0.17, "In11": 0.15}, "gap_eV": {"r²SCAN+rVV10": 0.52, "HSE06-D3(BJ)": 0.72}, "band_edges_from_the_vacuum_eV": {"r²SCAN+rVV10": {"highest_filled": -4.63, "lowest_empty": -4.11}, "HSE06-D3(BJ)": {"highest_filled": -4.66, "lowest_empty": -3.94}}, "dipole_e_Å": 0.21, "positions_Å": "Be9 2.88 6.24 19.44; In10 5.46 6.28 20.14; P25 2.26 4.30 18.92; P29 2.26 8.17 18.88"}, {"state": "Be in the fourth atomic layer", "formula": "BeIn₈₁P₈₂H₂₄", "forms_relaxed_by_dft": 5, "bonded_neighbours_Å": {"Be47": "P30 2.21, P31 2.22, P59 2.22, P63 2.23"}, "bader_charges_e": {"Be47": 1.61}, "moments_muB": {"cell": 1.0, "In2": 0.17, "In10": 0.17, "In11": 0.17}, "gap_eV": {"r²SCAN+rVV10": 0.42, "HSE06-D3(BJ)": 0.66}, "band_edges_from_the_vacuum_eV": {"r²SCAN+rVV10": {"highest_filled": -4.6, "lowest_empty": -4.19}, "HSE06-D3(BJ)": {"highest_filled": -4.67, "lowest_empty": -4.01}}, "dipole_e_Å": 0.44, "positions_Å": "P30 6.57 8.32 18.31; P31 10.21 8.32 18.30; Be47 8.39 8.33 17.04; P59 8.39 6.48 15.81; P63 8.39 10.22 15.87"}, {"state": "Be in the sixth atomic layer", "formula": "BeIn₈₁P₈₂H₂₄", "forms_relaxed_by_dft": 2, "bonded_neighbours_Å": {"Be74": "P59 2.23, P94 2.23, P90 2.24, P58 2.27"}, "bader_charges_e": {"Be74": 1.61}, "moments_muB": {"cell": 1.0, "In11": 0.16, "In10": 0.16, "In2": 0.15}, "gap_eV": {"r²SCAN+rVV10": 0.18, "HSE06-D3(BJ)": 0.48}, "band_edges_from_the_vacuum_eV": {"r²SCAN+rVV10": {"highest_filled": -4.5, "lowest_empty": -4.32}, "HSE06-D3(BJ)": {"highest_filled": -4.64, "lowest_empty": -4.17}}, "dipole_e_Å": 0.64, "positions_Å": "P58 4.46 6.22 15.51; P59 8.14 6.23 15.43; Be74 6.29 6.23 14.19; P90 6.28 4.40 12.90; P94 6.32 8.10 12.96"}]}, "notes_on_the_results": {"doubts": ["As DFT relaxed the state “Be in the second atomic layer (a fourfold site next to one cation)”, P3–Be14 formed."]}, "run_times": ["r²SCAN+rVV10 relaxation in our DFT code, with the learned potential PET-MAD choosing the steps, 11 runs (188 atoms): 1,142 to 6,202 s each on 32 vCPUs (AMD EPYC, Intel Xeon).", "r²SCAN+rVV10 single point in our DFT code, with a search for lower electronic states, 11 runs (188 atoms): 319 to 1,008 s each on 32 vCPUs (AMD EPYC, Intel Xeon).", "rev-vdW-DF2 single point in our DFT code, with a search for lower electronic states, 6 runs (188 atoms): 299 to 872 s each on 32 vCPUs (AMD EPYC, Intel Xeon).", "RPBE single point in our DFT code, with a search for lower electronic states, 6 runs (188 atoms): 226 to 1,066 s each on 32 vCPUs (Intel Xeon).", "HSE06-D3(BJ) single point in our DFT code, with a search for lower electronic states, 6 runs (188 atoms): 1,604 to 3,872 s each on 32 vCPUs (Intel Xeon)."]}